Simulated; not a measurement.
{"formula": "NaClO2", "space_group": "C2/c", "property": "spin–orbit splittings at the band edges", "method": {"name": "r²SCAN with spin–orbit coupling", "program": "dft", "known_error": "In our tests on 11 semiconductors with no atom heavier than tellurium, r²SCAN's split-off energies were typically 5% under the measured ones (in Carrier and Wei, arXiv:cond-mat/0403409), while its gaps are usually too narrow, and its spin splittings have had only one test against measurement (Sakano et al., arXiv:1205.3005)."}, "notes": ["The bands, and so the gap, were made self-consistent with spin–orbit coupling, with no atom moved.", "The crystal has an inversion, which with time reversal keeps every level twofold, so no band's spins are split.", "Coordinates of k are in the reciprocal axes of the conventional cell.", "The remaining notes are on the crystal's structure and ground state.", "The gap in r²SCAN is typically 20 to 30% too narrow, by our tests."], "structure": {"cell": {"a": 6.517, "b": 6.386, "c": 6.43, "beta": 118.31}, "sites": [["Na", "4e", 0, 0.1294, 0.25], ["Cl", "4e", 0, 0.649, 0.25], ["O", "8f", 0.136, 0.2069, 0.6583]], "relaxed_in": "r²SCAN", "starting_structure": "a calculated one from the Materials Project"}, "values": {"r²SCAN_gap_without_the_coupling_eV": 2.95, "r²SCAN_gap_with_the_coupling_eV": 2.95, "valence_top_at": "zone-boundary point k = (0, 1, 0)", "conduction_bottom_at": "near k = (0.01, 1, −0.04)", "valence_spin_splitting_meV": 0, "valence_spin_splitting_coefficient_α_eV_Å": 0, "conduction_spin_splitting_meV": 0, "conduction_spin_splitting_coefficient_α_eV_Å": 0}, "ground_state": {"method": "r²SCAN", "program": "dft", "energy_above_hull_meV_per_atom": 339, "magnetic_order": "none"}, "notes_on_the_results": {"notes": ["Without the coupling, neither edge is a threefold level that lies clear of the other bands, so no split-off energy is given."]}, "run_times": {"this_property": ["r²SCAN+SOC single point with band energies (8 atoms, 72 k-points, with a search for the band edges over many further k-points): 7 s on 16 vCPUs (AMD EPYC)."]}}